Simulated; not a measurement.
{"formula": "Ag2ZnF5", "space_group": "Cmcm", "property": "magnetocrystalline anisotropy and orbital moments", "method": {"name": "r²SCAN with spin–orbit coupling, by second variation with a local stand-in for r²SCAN's exchange–correlation kernel in the spins' response", "program": "dft", "known_error": "On 20 ferromagnetic metals in our tests, given their measured structures and orders, it had the measured easy direction for 15 and the anisotropy constant within a factor of two for 10, but another order can reverse its sign."}, "notes": ["These values belong to the calculated collinear order, which may well not be the real one, and another order would have others.", "The finest k-mesh has 1,536 points, with 140 empty bands and a smearing of 0.1 eV.", "An element's sites are numbered as they come in the structure.", "The remaining notes are on the crystal's structure and ground state.", "Without a U, r²SCAN can turn an insulating oxide or halide with moments into a metal.", "r²SCAN can give a metal moments that are too large, or that the real one lacks, and can choose the wrong order."], "caution": "The crystal's structure or ground state is in some doubt; see the notes after the results.", "values": {"anisotropy_constant_MJ_per_m3": null}, "structure": {"cell": {"a": 4.317, "b": 10.899, "c": 10.53}, "sites": [["Ag", "8f", 0, 0.1466, 0.0831], ["Zn", "4c", 0, 0.8118, 0.25], ["F", "4c", 0, 0.2785, 0.25], ["F", "8f", 0, 0.0706, 0.6136], ["F", "8f", 0, 0.3227, 0.6101]], "relaxed_in": "r²SCAN", "starting_structure": "a calculated one from the Alexandria database"}, "ground_state": {"method": "r²SCAN", "program": "dft", "energy_above_hull_meV_per_atom": 74, "magnetic_order": "antiferromagnetic", "kind_of_order_is_decided_in_this_method": false}, "notes_on_the_results": {"notes": ["None of the figures below is given as a value, since it is an oxide or a halide that comes out as a metal, which is often false and then spoils the anisotropy.", "Spin–orbit coupling is added to the collinear state by second variation. In r²SCAN the spin moments within atomic spheres are Ag ±0.30, F2 ±0.03, F3 ±0.08 μB.", "The easiest direction comes out as a. Spins along c cost 0.138 meV per magnetic atom more, and along b, the hardest, 0.380. The barrier between the first two is K = 0.357 MJ/m³, to within about 0.060 from the k-points and their smearing.", "Orbital moments within atomic spheres, in second variation, with the spins along a and then along c, and positive where parallel to the atom's spin: Ag 0.028 and 0.081; F3 0.001 and −0.007 μB.", "In the calculated order, spins are opposed in all of the Ag–Ag pairs at 3.51 Å and in all at 3.58 Å. The real crystal's pattern can be another.", "The remaining notes are on the crystal's structure and ground state.", "Another structure of this formula, one from Alexandria in space group Cc, lies 36 meV per atom below the crystal.", "The magnetic order is undecided, since the lowest states are too close to rank with confidence."]}, "run_times": {"this_property": ["r²SCAN single point with force-theorem magnetic anisotropy, 2 runs (16 atoms, 192 k-points, spin-polarised): 87 s and 6.7 min (1,536-point k-mesh for the non-self-consistent bands) on 16 vCPUs (AMD EPYC).", "pymatgen, Ewald sums of magnetic dipoles: 1 s on 4 vCPUs (AMD EPYC).", "Together these used 2.2 vCPU-hours."]}}